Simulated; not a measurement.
{"formula": "MgIrPtAl", "space_group": "F-43m", "property": "Bader charges", "method": {"name": "r²SCAN, with Bader's analysis of the density", "program": "our DFT code", "known_error": "In our tests on over 100 crystals, our DFT code's and VASP's mean charges of an element differed by 0.01 e in the median, and by about 0.3 e at most, in perchlorates, where our DFT code's match a calculation with all the electrons."}, "notes": ["A Bader charge is not an oxidation state: in a salt it's usually smaller, and in an alloy it also counts how the atoms share the space.", "Our own script averages the atoms' charges, and gives any maximum of the density on a bond between two like atoms of a non-metal or metalloid to those atoms.", "Electrons between the atoms, as in an electride, count as an atom's unless the density has a maximum there.", "The values leave out spin–orbit coupling."], "structure": {"cell": {"a": 6.106}, "sites": [["Mg", "4a", 0, 0, 0], ["Ir", "4c", 0.25, 0.25, 0.25], ["Pt", "4d", 0.75, 0.75, 0.75], ["Al", "4b", 0.5, 0.5, 0.5]], "relaxed_in": "r²SCAN", "starting_structure": "a calculated one from the Alexandria database"}, "values": {"mean_charges_e": {"Mg": 1.63, "Ir": -1.96, "Pt": -1.84, "Al": 2.17}, "mean_basin_volumes_Å3": {"Mg": 4.6, "Ir": 24.1, "Pt": 23.3, "Al": 4.9}}, "ground_state": {"method": "r²SCAN", "program": "our DFT code", "energy_above_hull_meV_per_atom": 102, "magnetic_order": "none"}, "run_times": {"this_property": ["Our DFT code, r²SCAN single point with Bader charges (4 atoms, 16×16×16 k-mesh): 10 s on 4 vCPUs (AMD EPYC)."]}}